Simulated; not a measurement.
{"formula": "Ag3PuCl2F6", "space_group": "P-1", "property": "relaxed structure and formation energy", "method": {"name": "r²SCAN", "program": "dft", "known_error": "On compounds of Pa to Cm in our tests, with or without rVV10, it missed over 50 measured formation enthalpies by 0.07 to 0.08 eV per atom and 147 volumes by 2.2% on average."}, "notes": ["The values with spin–orbit coupling rest on a further run, with no atom moved and the spins started along c. All the others leave it out. With Pa to Cm we haven't tested the coupling's effect on the formation energy against measurement, and it can differ much between functionals and between programs.", "The hull is built from a list of measured and predicted phases of these elements, in the same method. Most of those were relaxed by a learned potential and then loosely by DFT, which in a few left the potential's cell as it was.", "In our tests the cohesive energies of 22 transition metals missed by 0.4 eV per atom on average, and a compound carries its elements' errors in proportion.", "In our tests the cohesive energies of Th to Cm missed by up to 1 eV per atom.", "The density takes Pu's mass number as 244.", "The states at the Fermi level are averaged over about 0.1 eV.", "A label such as Ag1 counts that element's sites, in the structure's order.", "Our list of phases has no other structure of this formula, so none was compared.", "A partly filled 5f shell has several states in r²SCAN, and a calculation can end in one that is up to 0.1 eV per atom above the lowest, with another gap and another ranking of the magnetic orders. An order of the 5f electrons can distort a crystal far more here than it really does: in our tests it strained a cubic one by 3.5%.", "The moments on plutonium are the spins alone, without the orbital moment, which opposes the spin and is usually as large or larger. The real moments on plutonium, and their order, may be quite different, or they may vanish.", "Plutonium has no stable isotope, so this crystal is radioactive.", "Without a U, r²SCAN can turn an insulating oxide or halide with moments into a metal.", "r²SCAN can give a metal moments that are too large, or that the real one lacks, and can choose the wrong order."], "values": {"formation_energy_eV_per_atom": -2.106, "energy_above_hull_meV_per_atom": 72, "cohesive_energy_eV_per_atom": 3.75, "band_gap_eV": 0.0, "states_at_fermi_level_per_eV_per_atom": 0.31, "unenhanced_sommerfeld_coefficient_mJ_per_K2_per_mol_of_atoms": 0.72, "density_g_per_cm3": 5.65, "volume_Å3_per_atom": 18.42, "magnetic_order": "antiferromagnetic", "kind_of_order_is_decided_in_this_method": true, "net_moment_μB_per_formula_unit": 0.0, "formation_energy_with_spin_orbit_eV_per_atom": -2.122, "band_gap_with_spin_orbit_eV": 0.0, "states_at_fermi_level_with_spin_orbit_per_eV_per_atom": 0.34, "dimensions_of_bonding": 3, "is_polar": false, "nearest_neighbours_Å": {"Pu–F": 2.14, "Ag–F": 2.34, "Ag–Cl": 2.47}, "neighbours": {"Ag1": "2 Cl at 2.47 Å and 4 F (2 at 2.56 and 2 at 2.80 Å)", "Ag2": "4 F (2 at 2.48 and 2 at 2.60 Å) and 2 Cl at 2.48 Å", "Ag3": "4 F (2 at 2.34 and 2 at 2.52 Å) and 2 Cl at 2.52 Å [AgF₄Cl₂ octahedron, uneven bonds, angles 74 to 106°]", "Pu": "6 F (4 at 2.14 and 2 at 2.16 Å) [PuF₆ octahedron, angles 82 to 98°]", "Cl": "3 Ag (1 at 2.47, 1 at 2.48 and 1 at 2.52 Å)", "F1 and F2": "1 Pu at 2.14 Å and 2 Ag at 2.48 to 2.60 Å", "F3": "1 Pu at 2.16 Å and 2 Ag at 2.34 and 2.80 Å"}, "shortest_distances_of_other_pairs_Å": {"Ag–Ag": 3.52, "Ag–Pu": 3.74}, "lowest_mixture_of_other_formulas": [{"formula": "Ag2PuF6", "space_group": "P-62m", "share_of_atoms": 0.375, "formation_energy_eV_per_atom": -2.712, "structure_is_from": "our own calculations"}, {"formula": "Ag3Cl4", "space_group": "P-1", "share_of_atoms": 0.292, "formation_energy_eV_per_atom": -0.626, "structure_is_by_analogy": true}, {"formula": "PuF4", "space_group": "C2/c", "share_of_atoms": 0.208, "formation_energy_eV_per_atom": -3.897, "structure_is_from": "the Materials Project"}, {"formula": "AgF2", "space_group": "Pbca", "share_of_atoms": 0.125, "formation_energy_eV_per_atom": -1.328, "structure_is_from": "the Materials Project"}], "energy_above_that_mixture_meV_per_atom": 72}, "structure": {"cell": {"a": 4.74, "b": 7.038, "c": 7.472, "alpha": 62.48, "beta": 88.56, "gamma": 89.6}, "sites": [["Ag", "1a", 0, 0, 0], ["Ag", "1c", 0, 0.5, 0], ["Ag", "1f", 0.5, 0, 0.5], ["Pu", "1g", 0, 0.5, 0.5], ["Cl", "2i", 0.2927, 0.1719, 0.154], ["F", "2i", 0.2233, 0.6353, 0.2153], ["F", "2i", 0.2369, 0.648, 0.6429], ["F", "2i", 0.2521, 0.2129, 0.6145]], "relaxed_in": "r²SCAN", "before_relaxation": {"source": "a calculated one from the Alexandria database", "space_group": "C2/m", "cell": {"a": 14.214, "b": 7.203, "c": 4.988, "beta": 96.17}, "sites": [["Ag", "2a", 0, 0, 0], ["Ag", "4f", 0.25, 0.25, 0.5], ["Pu", "2d", 0, 0.5, 0.5], ["Cl", "4i", 0.1728, 0, 0.2216], ["F", "4i", 0.3754, 0, 0.6924], ["F", "8j", 0.0594, 0.289, 0.7522]]}}, "notes_on_the_results": {"notes": ["DFT reaches this structure both by itself and after a learned potential has taken the relaxation's first steps. No distortion of lower symmetry was looked for, except any that an order of spins or orbitals brings, so the crystal may be unstable against one.", "The crystal's relaxation began in space group C2/m with 12 atoms in the primitive cell, and didn't keep that symmetry.", "Through their 2 Cl and 4 F, Ag1 and Ag2 each share edges with 2 Ag and 2 Pu, and corners with 4 Ag (Ag–F/Cl–Ag 116 to 128°). Through its 2 Cl and 4 F, Ag3 shares corners with 8 Ag (Ag–F/Cl–Ag 116 to 128°) and 4 Pu. Through its 6 F, Pu shares edges with 4 Ag, and corners with 4 Ag.", "The formation energy is relative to fcc Ag, distorted δ-Pu (not its usual form, antiferromagnetic in r²SCAN, unlike the real metal), Cl₂ molecules and F₂ molecules.", "Against the structure on which the magnetic orders were first compared, the lowest one's relaxation shifts atoms by up to 0.12 Å.", "Its Fermi level lies about 0.3 eV below a gap of about 0.9 eV, with 2 holes between them for every 24 atoms. r²SCAN puts the filled 5f levels of plutonium too high and the empty ones too low, which can close a gap."]}, "run_times": {"relaxation_and_ground_state": ["The learned potential PET-OMat, first guess at the structure, which DFT may not use (12 atoms): 11 s on 4 vCPUs (AMD EPYC).", "r²SCAN single point, 2 runs (12 atoms, spin-polarised): 76 s (32 k-points) and 96 s (48 k-points) on 4 vCPUs (Intel Xeon).", "r²SCAN single point, 35 runs (spin-polarised): from 11 s (12 atoms, 120 k-points, light settings) to 13 min (24 atoms, 64 k-points, light settings) on 16 vCPUs, summing to 60 min.", "r²SCAN single point (48 atoms, 120 k-points, spin-polarised): 56 min on 32 vCPUs (Intel Xeon).", "r²SCAN relaxation, 7 runs (spin-polarised): from 34 s (12 atoms, 192 k-points, 2 steps) to 22 min (24 atoms, 90 k-points, 16 steps) on 16 vCPUs, summing to 51 min.", "r²SCAN relaxation (24 atoms, 100 k-points, spin-polarised, 10 steps): 38 min on 32 vCPUs (Intel Xeon).", "r²SCAN relaxation, with its SCF unconverged, 3 runs (spin-polarised): from 2.7 min (24 atoms, 100 k-points) to 32 min (48 atoms, 120 k-points) on 16 vCPUs, summing to 58 min.", "r²SCAN single point, with its SCF unconverged (48 atoms, 120 k-points, spin-polarised): 25 min on 16 vCPUs (Intel Xeon).", "r²SCAN relaxation, out of memory (48 atoms, 120 k-points, spin-polarised): 8 s on 32 vCPUs (Intel Xeon).", "r²SCAN single point with band energies (24 atoms, 240 k-points, bands at 301 k-points, spin-polarised): 8.0 min on 16 vCPUs (Intel Xeon).", "r²SCAN single point with density of states (24 atoms, 48 k-points, 384-point k-mesh for the density of states, spin-polarised): 2.6 min on 16 vCPUs (Intel Xeon).", "r²SCAN+SOC single point with density of states (24 atoms, 48 k-points, 384-point k-mesh for the density of states): 39 min on 16 vCPUs (Intel Xeon).", "Together these used 116 vCPU-hours."]}}